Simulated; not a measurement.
{"series": "Loss of an alkene from NHiPr in MMe2(NHiPr), in the gas", "what_changes": "the central atom, M", "about": "These values are gathered from the members' own records, and the series may have further members that aren't given here. A pair of members is compared in the methods that have both. The methods disagree on it if two put it in opposite orders, each by more than any stated margin, and it's otherwise too close to tell if one is within that margin. Signs are counted likewise. A percentage is null where the mean size is within the margin. Agreement between methods doesn't show that they're right.", "quantities": [{"quantity": "the reaction's enthalpy at 298 K, in kJ/mol", "methods_and_checks": ["Single points, in Gaussian bases, on PBE0-D3(BJ) structures, with shared vibrational and spin–orbit terms. CCSD(T) is in a triple-zeta basis, with MP2's correction to quadruple zeta. A member may never have been made. The check that follows covers only the members that are marked as within it. On 16 measured enthalpies of reductive elimination (of H2, CH4, SiH4 or a halogen, mostly from groups 13 and 14), ωB97M-V is off by a mean of 11 kJ/mol (3.7%), and passes the marks that were set beforehand."], "members": [{"member": "BMe2(NHiPr)", "ωB97M-V": 69.5, "PBE0-D3(BJ)": 79.3, "r²SCAN-D4": 71.0, "ωB97M(2)": 72.2, "CCSD(T)": 68.5}, {"member": "AlMe2(NHiPr)", "ωB97M-V": 62.1, "PBE0-D3(BJ)": 73.0, "r²SCAN-D4": 64.6, "ωB97M(2)": 64.9, "CCSD(T)": 60.8}, {"member": "GaMe2(NHiPr)", "ωB97M-V": 65.0, "PBE0-D3(BJ)": 75.8, "r²SCAN-D4": 68.3, "ωB97M(2)": 68.7, "CCSD(T)": 65.4}, {"member": "InMe2(NHiPr)", "ωB97M-V": 63.0, "PBE0-D3(BJ)": 74.2, "r²SCAN-D4": 66.7, "ωB97M(2)": 67.1, "CCSD(T)": 64.1}], "agreement": {"margin": 4.0, "all methods": {"on_each_member's_sign": {"agree": 4, "disagree": 0}, "on_each_pair's_order": {"agree": 2, "disagree": 0, "too_close_to_tell": 4}}, "PBE0-D3(BJ) against ωB97M-V": {"on_each_member's_sign": {"agree": 4, "disagree": 0}, "on_each_pair's_order": {"agree": 2, "disagree": 0, "too_close_to_tell": 4}, "mean_difference": 10.7, "mean_absolute_difference_as_percent_of_the_mean_size": 16.4, "mean_absolute_difference_in_changes_between_members_as_percent_of_their_mean_size": 17.8}, "r²SCAN-D4 against ωB97M-V": {"on_each_member's_sign": {"agree": 4, "disagree": 0}, "on_each_pair's_order": {"agree": 2, "disagree": 0, "too_close_to_tell": 4}, "mean_difference": 2.75, "mean_absolute_difference_as_percent_of_the_mean_size": 4.2, "mean_absolute_difference_in_changes_between_members_as_percent_of_their_mean_size": 30.6}, "ωB97M(2) against ωB97M-V": {"on_each_member's_sign": {"agree": 4, "disagree": 0}, "on_each_pair's_order": {"agree": 2, "disagree": 0, "too_close_to_tell": 4}, "mean_difference": 3.33, "mean_absolute_difference_as_percent_of_the_mean_size": 5.1, "mean_absolute_difference_in_changes_between_members_as_percent_of_their_mean_size": 21.1}, "CCSD(T) against ωB97M-V": {"on_each_member's_sign": {"agree": 4, "disagree": 0}, "on_each_pair's_order": {"agree": 2, "disagree": 0, "too_close_to_tell": 4}, "mean_difference": -0.2, "mean_absolute_difference_as_percent_of_the_mean_size": 1.5, "mean_absolute_difference_in_changes_between_members_as_percent_of_their_mean_size": 35.5}}}, {"quantity": "the saddle point's enthalpy over the separate reactants at 298 K, in kJ/mol", "methods_and_checks": ["Single points, in Gaussian bases, on PBE0-D3(BJ) structures, with shared vibrational and spin–orbit terms. CCSD(T) is in a triple-zeta basis, with MP2's correction to quadruple zeta. A member may never have been made. The check that follows covers only the members that are marked as within it. A check on 9 measured activation energies (of β-hydride elimination from alkyls of B, Al and Ga, and of the decay of SiH4, Si2H6 and GeH4) missed its marks, as only 5 gave a saddle in PBE0. With ωB97M-V added for such saddles, 9 of the same cases give one, and ωB97M-V is off by a mean of 10 kJ/mol (6.3%), and most on Si2H6, whose saddle lies under its products. Its changes between like molecules are 83% off, and too few are clear for a verdict."], "members": [{"member": "BMe2(NHiPr)", "ωB97M-V": 349.2, "PBE0-D3(BJ)": 341.1, "r²SCAN-D4": 325.3, "ωB97M(2)": 354.8, "CCSD(T)": 354.8}, {"member": "AlMe2(NHiPr)", "ωB97M-V": 300.2, "PBE0-D3(BJ)": 291.1, "r²SCAN-D4": 289.5, "ωB97M(2)": 306.2, "CCSD(T)": 306.0}, {"member": "GaMe2(NHiPr)", "ωB97M-V": 294.4, "PBE0-D3(BJ)": 285.0, "r²SCAN-D4": 281.2, "ωB97M(2)": 299.8, "CCSD(T)": 298.6}, {"member": "InMe2(NHiPr)", "ωB97M-V": 270.9, "PBE0-D3(BJ)": 258.4, "r²SCAN-D4": 251.7, "ωB97M(2)": 274.7, "CCSD(T)": 271.4}], "agreement": {"margin": 4.0, "all methods": {"on_each_member's_sign": {"agree": 4, "disagree": 0}, "on_each_pair's_order": {"agree": 6, "disagree": 0}}, "PBE0-D3(BJ) against ωB97M-V": {"on_each_member's_sign": {"agree": 4, "disagree": 0}, "on_each_pair's_order": {"agree": 6, "disagree": 0}, "mean_difference": -9.77, "mean_absolute_difference_as_percent_of_the_mean_size": 3.2, "mean_absolute_difference_in_changes_between_members_as_percent_of_their_mean_size": 5.6}, "r²SCAN-D4 against ωB97M-V": {"on_each_member's_sign": {"agree": 4, "disagree": 0}, "on_each_pair's_order": {"agree": 6, "disagree": 0}, "mean_difference": -16.7, "mean_absolute_difference_as_percent_of_the_mean_size": 5.5, "mean_absolute_difference_in_changes_between_members_as_percent_of_their_mean_size": 18.9}, "ωB97M(2) against ωB97M-V": {"on_each_member's_sign": {"agree": 4, "disagree": 0}, "on_each_pair's_order": {"agree": 6, "disagree": 0}, "mean_difference": 5.2, "mean_absolute_difference_as_percent_of_the_mean_size": 1.7, "mean_absolute_difference_in_changes_between_members_as_percent_of_their_mean_size": 2.8}, "CCSD(T) against ωB97M-V": {"on_each_member's_sign": {"agree": 4, "disagree": 0}, "on_each_pair's_order": {"agree": 6, "disagree": 0}, "mean_difference": 4.03, "mean_absolute_difference_as_percent_of_the_mean_size": 1.3, "mean_absolute_difference_in_changes_between_members_as_percent_of_their_mean_size": 7.2}}}]}